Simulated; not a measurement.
{"film": "amorphous Ga–Zn oxide (Ga:Zn = 1:1)", "defect": "one added H", "series": "Added H atoms in amorphous Ga–Zn oxide (Ga:Zn = 1:1), from site to site", "method": "Plane-wave PAW DFT in our DFT code, at the one k-point (¼, ¼, ¼) and at the film's own fixed lattice. r²SCAN found the structures, with the middle of a smooth cutoff at 330 eV in the searches and then at 540 eV. HSE06, DD-PBE0 and HISS are single points at those structures, at 510 eV. DD-PBE0 has 1/ε∞ = 0.306 of exact exchange, by the film's calculated ε∞, and HISS is a double range-separated hybrid. An even number of electrons was relaxed without spin, and then tested for a lower magnetic state in r²SCAN, but in the hybrids only at saddles with a narrow gap. \"HSE06, relaxed\" is no single point, but has each structure converged again in HSE06. At each charge DFT relaxed starting structures about the site, and for a full shell that stayed there a learned potential proposed more. The lowest form at the site was taken, which needn't be the lowest in the cell. Where hops were searched, it then settled, step by step, into any lower minimum that it reaches with its electrons kept, either over less than 0.2 eV or, if that minimum is no hop away, by a way no higher than its lowest hop. Values are for the settled form unless they say otherwise. H was searched throughout one sphere, of radius 3.5 Å about an O, so its forms lie at different places. At +1 it's a hydroxyl. At −1 it was searched as H⁻ on metal, and separately as a hydroxyl beside two electrons that metals trap within 4.2 Å of the H, and a level takes the lower of those in each method unless it says otherwise. That second search mostly began by drawing two metals together as the O between them made way. It had no learned potential, hops or settling, so how fast its form arises is unknown, and charge 0 wasn't started from it. A hop moves an O or H by over 1.5 Å to another site, or changes what an H is bonded to. It keeps any trapped electrons at every minimum and saddle on its way, and in r²SCAN has a barrier back of at least 0.15 eV. Its barrier is r²SCAN's highest saddle over the start, with no zero-point energy or correction for images. Where it has several, those within 0.1 eV of that one were tested too, and some lower ones, as where its prefactor is large. Its rate adds the waiting time over any of them that lengthens the wait by a quarter or more in some method. An untested one may still be the slowest. A rate is along that one way, and counts no time in any minimum but the start. A hop's end may fall further. A single hop may be undone, so these aren't the activation energies of diffusion. Climbing-image nudged elastic bands (NEBs) ran towards the likeliest neighbouring minima. A saddle was sought at each hump, and any that converged was relaxed down both sides, until saddles, or NEBs with no hump, joined the two ends, or a few rounds had run. The lowest hops found are given, with each sort of end in turn. Rates are from harmonic transition-state theory with quantum modes and no thermal expansion, times Skodje and Truhlar's tunnelling factor for a parabolic barrier. A prefactor is one saddle's rate divided by exp(−barrier/kT), so it includes the zero-point energy, which the barrier leaves out. Every method's rate has r²SCAN's prefactor, in which any other mode within 15 cm⁻¹ of zero counts as 15. The modes are the whole cell's, at the lower cutoff. Structures and charges are r²SCAN's. In, Ga and Zn count as bonded to O within 2.65, 2.35 and 2.5 Å, and to H within 2.45, 2.2 and 2.25. A bond to O is broken or made if it passes that by 0.15 Å on both sides. Coordinates are in Å from the O, the vacant site, the H or the middle of two H.", "film's_making": "The film is modelled by 8 cubic, periodic and stoichiometric cells of 162 atoms, with no surface and no hydrogen of their own. A learned potential cooled each from a melt, at 10 K/ps from 1,900 to 700 K, at no pressure. r²SCAN relaxed the cells to zero pressure, though a cube keeps a shear stress of about 1 GPa, and aged them: it put a vacancy (neutral, and +2) or a proton at each O, or a hydride beside each metal atom, relaxed, undid that and relaxed again, and kept any form that was over 0.04 eV lower with no O–O or metal–metal bond. A wider search can still find lower ones. A sputtered or ALD film isn't made so, and its structure may differ.", "known_errors": "At 34 sites r²SCAN's search was repeated with twice the effort and another seed. Of their 50 lowest barriers, 37 stayed within 0.05 eV. The rest moved by a median of 24%, and three several-fold, mostly as the defect began in another form. At the full cutoff and with opposite finite differences, 12 hops' r²SCAN prefactors moved by 0.08 of a decade (root mean square; 20%), but the harmonic approximation itself wasn't tested. Converged again in cells eight times as large, in r²SCAN at the lower cutoff, 61 barriers moved by 0.10 eV (root mean square; 12% of their mean), and most where the defect rearranges the film widely. Nine more had saddles whose filled level lay over r²SCAN's conduction edge or within 0.3 eV of it, and at least four of those ionised. Even with their electrons kept at the defect, the nine fell by 25% on average (17% in HSE06 at those structures), and two by over 75%. At the same structures, 31 r²SCAN barriers differed in VASP by 0.05 eV (root mean square; 6%). Against the RPA at the same structures, 36 barriers of defects with H were on average 12% lower in r²SCAN, and 7 to 8% in HSE06 and DD-PBE0, while HISS's scattered by 12%. For 24 of bare vacancies, the root mean square difference was 5% in HSE06 and DD-PBE0, 10% in r²SCAN and 14% in HISS. ", "lab_check": "We found no measurement of single hops in a film, or of H⁻'s, so only H⁺'s long-range diffusion was tested. For H⁺ in crystalline In₂O₃, HSE06's diffusivity at 450 °C was 6 times the measured one, within our bar of 30 times, but its activation energy was 44% (0.21 eV) too high, which misses our bar of 25%. In amorphous InGaZnO₄, HSE06's diffusivity (a geometric mean of eight cells) was off from four measured ones by a factor of 12 (from the logarithms' root mean square), within the bar of 30, being about 12 times too low at 100 °C and 19 times too high at 400. Its activation energy was 54% (0.44 eV) over the slope through those four, which misses the bar of 25%, and the other methods' were 46 to 68% over. The search was widened after the first comparison, in which HSE06 had a factor of 14 and 61%. The four are from one study, by way of a later paper's figure, of films rich in H whose ratio we took to be 1:1:1, and don't lie on one line: deuterium's slope up to 200 °C is 0.89 eV, and H's from 300 °C is 1.29. In crystalline ZnO, where we set no bar as measured slopes disagree, HSE06's diffusivity at 300 °C was about 85 times two measured ones, which traps may lower. Models of films' anneals and transistors' drift that were built on like calculations have missed their tests against measurements.", "cell": {"atoms": "Ga36 Zn36 O90", "side_Å": 12.64, "film's_density_g/cm³": 5.17}, "site": "cell 4, site 106, an O that was chosen at random, apart from its cell's others", "charges": [{"charge": "+1", "start": {"hydrogen_is": "a hydroxyl", "hydrogen": [{"nearest_O_Å": 0.983, "next_O_Å": 1.9, "between_those_O_Å": 2.87, "nearest_O's_metals": "Ga at 1.98 Å (5 O), Zn at 2.08 Å (5 O), Zn at 2.25 Å (5 O)", "Bader_charge_e": 0.61}]}, "search": "33 relaxations at neighbouring places, 73 NEBs and 81 saddles", "hops": [{"hop": "the proton moves to another O", "saddles_on_the_way": 3, "at_the_highest": "a rearrangement on the way", "H_moves_Å": [1.92], "film's_change": {"furthest_move": "Zn by 1.59 Å", "move_over_0.5_Å": "5 Zn and 2 O", "bonds_broken": "8 Zn–O", "bonds_made": "6 Zn–O"}, "saddle": {"its_unstable_mode_moves_most": "Zn", "hydrogen": [{"nearest_O_Å": 0.984, "next_O_Å": 1.89, "between_those_O_Å": 2.87, "nearest_O's_metals": "Ga at 1.94 Å (5 O), Zn at 2.06 Å (5 O), Zn at 2.29 Å (5 O)", "Bader_charge_e": 0.61}], "moving_O's_metals": "Ga at 1.85 Å (4 O), Zn at 1.95 Å (4 O), Zn at 2.19 Å (5 O), Zn at 2.42 Å (5 O)", "atoms_within_3.5_Å_of_the_moving_O_xyz": "O 0.00 0.00 0.00; Ga -1.80 0.43 -0.04; Zn 0.88 0.57 1.64; Zn 0.29 -2.07 -0.62; Zn 1.32 0.92 -1.81; O 2.57 -0.62 1.25; O 2.02 -1.47 -1.56; O -2.73 -1.16 -0.08; O -0.17 0.39 -3.00; O -2.52 1.31 1.40; O -2.55 1.44 -1.39; O -1.04 -2.53 -1.95; Ga 3.28 -0.70 -0.45; O 0.37 2.88 -1.75; O -0.50 1.04 3.22; O 3.17 1.19 -0.67; O -0.71 -3.32 0.82", "imaginary_wavenumber_cm⁻¹": 40}, "end": {"hydrogen_is": "a hydroxyl", "hydrogen": [{"nearest_O_Å": 1.005, "next_O_Å": 1.68, "between_those_O_Å": 2.69, "nearest_O's_metals": "Ga at 1.89 Å (4 O), Zn at 2.04 Å (4 O), Zn at 2.38 Å (5 O)", "Bader_charge_e": 0.62}]}, "end_over_the_start_eV": {"r²SCAN": 0.1, "HSE06": 0.08, "DD-PBE0": 0.09, "HISS": 0.1, "HSE06, relaxed": 0.07}, "barrier_eV": {"r²SCAN": 0.32, "HSE06": 0.39, "DD-PBE0": 0.46, "HISS": 0.58, "HSE06, relaxed": 0.39}, "barrier's_range_across_methods": {"eV": 0.26, "percent_of_their_mean": 61}, "zero-point_change_eV": -0.09, "other_saddles_that_slow_it": [{"over_r²SCAN's_highest_eV": {"r²SCAN": -0.09, "HSE06": -0.15, "DD-PBE0": -0.18, "HISS": -0.25}, "imaginary_wavenumber_cm⁻¹": 911, "zero-point_change_eV": -0.14, "prefactor_THz": {"100 °C": 350.0, "250 °C": 120.0, "400 °C": 67.0}}, {"over_r²SCAN's_highest_eV": {"r²SCAN": -0.23, "HSE06": -0.31, "DD-PBE0": -0.37, "HISS": -0.5}, "imaginary_wavenumber_cm⁻¹": 86, "zero-point_change_eV": -0.02, "prefactor_THz": {"100 °C": 5.6, "250 °C": 5.1, "400 °C": 4.8}}], "rates": {"100 °C": {"prefactor_THz": 190.0, "log10_of_the_rate_per_second": {"r²SCAN": 9.9, "HSE06": 9.1, "DD-PBE0": 8.1, "HISS": 6.5, "HSE06, relaxed": 9.1}, "range_in_decades": 3.5, "H's_rate_over_D's": 1.1}, "250 °C": {"prefactor_THz": 130.0, "log10_of_the_rate_per_second": {"r²SCAN": 10.9, "HSE06": 10.4, "DD-PBE0": 9.7, "HISS": 8.5, "HSE06, relaxed": 10.4}, "range_in_decades": 2.4, "H's_rate_over_D's": 1.2}, "400 °C": {"prefactor_THz": 120.0, "log10_of_the_rate_per_second": {"r²SCAN": 11.4, "HSE06": 11.1, "DD-PBE0": 10.6, "HISS": 9.7, "HSE06, relaxed": 11.1}, "range_in_decades": 1.7, "H's_rate_over_D's": 1.2}}, "notes": ["Its rates, and H's over D's (in r²SCAN), count the other saddles given too, while the barrier and the prefactor beside them are those of r²SCAN's highest alone. A height over it is from single points at both saddles, as the search left them, with spin tested only at a narrow gap. Relaxed HSE06 takes HSE06's."]}, {"hop": "the proton moves to another O", "saddles_on_the_way": 1, "H_moves_Å": [1.4], "film's_change": {"furthest_move": "O by 1.03 Å", "move_over_0.5_Å": "5 O, 1 Zn and 1 Ga", "bonds_broken": "1 Ga–O and 4 Zn–O", "bonds_made": "4 Zn–O"}, "saddle": {"its_unstable_mode_moves_most": "H", "hydrogen": [{"nearest_O_Å": 1.149, "next_O_Å": 1.34, "between_those_O_Å": 2.48, "nearest_O's_metals": "Ga at 1.91 Å (4 O), Zn at 2.11 Å (4 O), Ga at 2.13 Å (5 O)", "Bader_charge_e": 0.62}], "atoms_within_3.5_Å_of_the_moving_H_xyz": "H 0.00 0.00 0.00; O 0.30 0.16 -1.10; O -0.12 -0.20 1.32; Zn 1.00 -1.84 -1.09; Ga 1.43 1.70 -1.06; Zn -0.89 1.79 1.58; O -2.28 1.39 0.26; Ga -1.67 -1.22 1.79; O 0.91 2.60 0.55; Zn 1.57 -0.81 2.23; O 2.33 -1.65 0.41; Ga -1.10 0.04 -2.70; O -1.74 -1.57 -2.08; O -0.84 -2.93 1.56; O -3.09 -1.46 0.72", "imaginary_wavenumber_cm⁻¹": 585}, "end": {"hydrogen_is": "a hydroxyl", "hydrogen": [{"nearest_O_Å": 0.99, "next_O_Å": 1.85, "between_those_O_Å": 2.81, "nearest_O's_metals": "Ga at 1.86 Å (4 O), Zn at 2.15 Å (5 O)", "Bader_charge_e": 0.62}]}, "end_over_the_start_eV": {"r²SCAN": 0.1, "HSE06": 0.07, "DD-PBE0": 0.06, "HISS": 0.02, "HSE06, relaxed": 0.07}, "barrier_eV": {"r²SCAN": 0.41, "HSE06": 0.42, "DD-PBE0": 0.44, "HISS": 0.41, "HSE06, relaxed": 0.42}, "barrier's_range_across_methods": {"eV": 0.03, "percent_of_their_mean": 7}, "zero-point_change_eV": -0.11, "rates": {"100 °C": {"prefactor_THz": 270.0, "log10_of_the_rate_per_second": {"r²SCAN": 8.9, "HSE06": 8.7, "DD-PBE0": 8.5, "HISS": 8.9, "HSE06, relaxed": 8.7}, "range_in_decades": 0.4, "H's_rate_over_D's": 3.3}, "250 °C": {"prefactor_THz": 120.0, "log10_of_the_rate_per_second": {"r²SCAN": 10.1, "HSE06": 10.0, "DD-PBE0": 9.8, "HISS": 10.1, "HSE06, relaxed": 10.0}, "range_in_decades": 0.3, "H's_rate_over_D's": 2.4}, "400 °C": {"prefactor_THz": 72.0, "log10_of_the_rate_per_second": {"r²SCAN": 10.8, "HSE06": 10.7, "DD-PBE0": 10.6, "HISS": 10.8, "HSE06, relaxed": 10.7}, "range_in_decades": 0.2, "H's_rate_over_D's": 2.0}}}, {"hop": "the proton moves to another O", "saddles_on_the_way": 2, "H_moves_Å": [1.77], "film's_change": {"furthest_move": "Zn by 0.29 Å"}, "saddle": {"its_unstable_mode_moves_most": "H", "hydrogen": [{"nearest_O_Å": 1.179, "next_O_Å": 1.32, "between_those_O_Å": 2.49, "nearest_O's_metals": "Ga at 1.92 Å (4 O), Ga at 2.06 Å (5 O), Zn at 2.15 Å (4 O)", "Bader_charge_e": 0.62}], "atoms_within_3.5_Å_of_the_moving_H_xyz": "H 0.00 0.00 0.00; O 0.91 -0.33 -0.67; O -1.06 0.52 0.58; Ga -0.35 -0.54 -2.28; Zn -0.02 1.04 2.27; Ga 2.20 1.08 -0.48; O 0.72 -0.90 2.26; O -0.81 1.34 -2.02; Ga -1.57 2.00 -0.41; O 1.73 1.96 1.14; Zn 1.66 -2.33 -0.38; Zn -2.82 -0.66 0.33; O -0.97 -2.20 -1.72; Ga -0.81 -1.93 2.42; O -2.17 -2.15 1.26", "imaginary_wavenumber_cm⁻¹": 811}, "end": {"hydrogen_is": "a hydroxyl", "hydrogen": [{"nearest_O_Å": 0.987, "next_O_Å": 1.91, "between_those_O_Å": 2.88, "nearest_O's_metals": "Ga at 1.89 Å (4 O), Zn at 2.15 Å (5 O), Zn at 2.24 Å (4 O)", "Bader_charge_e": 0.61}]}, "end_over_the_start_eV": {"r²SCAN": 0.18, "HSE06": 0.2, "DD-PBE0": 0.21, "HISS": 0.23, "HSE06, relaxed": 0.2}, "barrier_eV": {"r²SCAN": 0.55, "HSE06": 0.58, "DD-PBE0": 0.62, "HISS": 0.67, "HSE06, relaxed": 0.58}, "barrier's_range_across_methods": {"eV": 0.13, "percent_of_their_mean": 21}, "zero-point_change_eV": -0.13, "other_saddles_that_slow_it": [{"over_r²SCAN's_highest_eV": {"r²SCAN": -0.14, "HSE06": -0.15, "DD-PBE0": -0.18, "HISS": -0.26}, "imaginary_wavenumber_cm⁻¹": 585, "zero-point_change_eV": -0.11, "prefactor_THz": {"100 °C": 270.0, "250 °C": 120.0, "400 °C": 72.0}}], "rates": {"100 °C": {"prefactor_THz": 1100.0, "log10_of_the_rate_per_second": {"r²SCAN": 7.6, "HSE06": 7.3, "DD-PBE0": 6.7, "HISS": 5.9, "HSE06, relaxed": 7.3}, "range_in_decades": 1.7, "H's_rate_over_D's": 3.6}, "250 °C": {"prefactor_THz": 370.0, "log10_of_the_rate_per_second": {"r²SCAN": 9.2, "HSE06": 9.0, "DD-PBE0": 8.6, "HISS": 8.1, "HSE06, relaxed": 9.0}, "range_in_decades": 1.2, "H's_rate_over_D's": 2.6}, "400 °C": {"prefactor_THz": 210.0, "log10_of_the_rate_per_second": {"r²SCAN": 10.1, "HSE06": 9.9, "DD-PBE0": 9.7, "HISS": 9.3, "HSE06, relaxed": 9.9}, "range_in_decades": 0.9, "H's_rate_over_D's": 2.1}}, "notes": ["Its rates, and H's over D's (in r²SCAN), count the other saddle given too, while the barrier and the prefactor beside them are those of r²SCAN's highest alone. A height over it is from single points at both saddles, as the search left them, with spin tested only at a narrow gap. Relaxed HSE06 takes HSE06's."]}]}, {"charge": "−1", "start": {"hydrogen_is": "H on metal", "hydrogen": [{"nearest_O_Å": 2.496, "its_metals": "Ga at 1.63 Å (5 O), Zn at 2.19 Å (4 O)", "Bader_charge_e": -0.47}]}, "search": "42 relaxations at neighbouring places, 18 NEBs and 26 saddles", "ionising": "It can give electrons to the conduction band, as it becomes a hydroxyl. In r²SCAN the lowest such way found has its top 1.43 eV over the start. That is only an upper bound, and has no rate, since the band lies well over its true edge at this k-point.", "hops": [{"hop": "H moves among the metals", "saddles_on_the_way": 2, "H_moves_Å": [2.36], "film's_change": {"furthest_move": "O by 0.98 Å", "move_over_0.5_Å": "2 O, 3 Zn and 1 Ga", "bonds_broken": "5 Zn–O", "bonds_made": "2 Zn–O"}, "saddle": {"its_unstable_mode_moves_most": "H", "hydrogen": [{"nearest_O_Å": 2.33, "its_metals": "Zn at 1.70 Å (4 O), Zn at 2.15 Å (4 O)", "Bader_charge_e": -0.47}], "atoms_within_3.5_Å_of_the_moving_H_xyz": "H 0.00 0.00 0.00; Zn -1.28 -0.54 0.98; Zn -0.31 1.88 1.01; Zn 1.90 0.79 -0.96; O -1.87 1.36 -0.25; Ga 0.61 -2.22 -0.52; O 1.99 -1.08 -0.80; O 0.61 2.29 -0.69; O -0.59 -2.31 0.87; O -0.25 0.48 2.55; Ga -0.93 1.81 -1.82; O -0.21 -2.60 -2.17", "imaginary_wavenumber_cm⁻¹": 131}, "end": {"hydrogen_is": "H on metal", "hydrogen": [{"nearest_O_Å": 2.459, "its_metals": "Zn at 1.63 Å (3 O), Zn at 1.81 Å (3 O)", "Bader_charge_e": -0.41}]}, "end_over_the_start_eV": {"r²SCAN": 0.45, "HSE06": 0.48, "DD-PBE0": 0.46, "HISS": 0.39, "HSE06, relaxed": 0.47}, "barrier_eV": {"r²SCAN": 0.61, "HSE06": 0.63, "DD-PBE0": 0.64, "HISS": 0.69, "HSE06, relaxed": 0.64}, "barrier's_range_across_methods": {"eV": 0.09, "percent_of_their_mean": 13}, "zero-point_change_eV": -0.03, "rates": {"100 °C": {"prefactor_THz": 23.0, "log10_of_the_rate_per_second": {"r²SCAN": 5.2, "HSE06": 4.8, "DD-PBE0": 4.7, "HISS": 4.0, "HSE06, relaxed": 4.7}, "range_in_decades": 1.2, "H's_rate_over_D's": 1.3}, "250 °C": {"prefactor_THz": 20.0, "log10_of_the_rate_per_second": {"r²SCAN": 7.4, "HSE06": 7.2, "DD-PBE0": 7.1, "HISS": 6.6, "HSE06, relaxed": 7.1}, "range_in_decades": 0.8, "H's_rate_over_D's": 1.2}, "400 °C": {"prefactor_THz": 19.0, "log10_of_the_rate_per_second": {"r²SCAN": 8.7, "HSE06": 8.5, "DD-PBE0": 8.5, "HISS": 8.1, "HSE06, relaxed": 8.5}, "range_in_decades": 0.6, "H's_rate_over_D's": 1.2}}}, {"hop": "from H on metal to a hydroxyl", "saddles_on_the_way": 1, "H_moves_Å": [1.61], "film's_change": {"furthest_move": "O by 2.16 Å", "move_over_0.5_Å": "3 O, 1 Zn and 1 Ga", "bonds_broken": "4 Zn–O", "bonds_made": "1 Ga–O and 3 Zn–O"}, "saddle": {"its_unstable_mode_moves_most": "H", "hydrogen": [{"nearest_O_Å": 1.303, "next_O_Å": 2.49, "between_those_O_Å": 2.94, "nearest_O's_metals": "Ga at 1.95 Å (4 O), Zn at 2.00 Å (4 O), Zn at 2.06 Å (4 O)", "its_metals": "Ga at 2.08 Å (5 O)", "Bader_charge_e": 0.05}], "atoms_within_3.5_Å_of_the_moving_H_xyz": "H 0.00 0.00 0.00; O 0.01 -1.29 -0.20; Ga -0.75 1.94 -0.14; Ga 0.97 -1.52 1.48; O -2.11 0.47 -1.23; Zn -1.92 -1.54 -0.89; Zn 2.13 1.43 0.73; O 0.10 1.95 -1.89; Zn 0.75 -1.77 -1.99; O 2.39 -0.36 1.41; Zn 1.75 0.74 -2.16; O -1.66 1.64 1.70; O 0.76 2.80 1.13; Zn -1.33 0.04 2.88; O 2.54 -1.01 -1.69; O -0.15 -1.44 2.93; O 0.13 -0.25 -3.30; Ga -1.23 1.02 -2.94", "imaginary_wavenumber_cm⁻¹": 1468}, "end": {"hydrogen_is": "a hydroxyl", "hydrogen": [{"nearest_O_Å": 0.97, "next_O_Å": 2.55, "between_those_O_Å": 3.0, "nearest_O's_metals": "Ga at 1.87 Å (4 O), Zn at 2.21 Å (5 O)", "Bader_charge_e": 0.57}], "trapped_electrons": {"of_the_highest_filled_level": "Zn with 2 O has 23% (and gains 0.65 e), Zn with 3 O has 23% (and gains 0.55 e)", "closest_of_those_metals": "Zn–Zn at 2.32 Å, against 3.03 in the perfect film"}}, "end_over_the_start_eV": {"r²SCAN": -0.42, "HSE06": -0.4, "DD-PBE0": -0.36, "HISS": -0.26, "HSE06, relaxed": -0.39}, "barrier_eV": {"r²SCAN": 1.6, "HSE06": 1.83, "DD-PBE0": 2.01, "HISS": 2.34, "HSE06, relaxed": 1.82}, "barrier's_range_across_methods": {"eV": 0.74, "percent_of_their_mean": 38}, "zero-point_change_eV": -0.15, "rates": {"100 °C": {"prefactor_THz": 23000.0, "log10_of_the_rate_per_second": {"HSE06": -8.4, "DD-PBE0": -10.8, "HISS": -15.3, "HSE06, relaxed": -8.3}, "range_in_decades": 7.0, "H's_rate_over_D's": 8.5}, "250 °C": {"prefactor_THz": 2600.0, "log10_of_the_rate_per_second": {"HSE06": -2.2, "DD-PBE0": -3.9, "HISS": -7.2, "HSE06, relaxed": -2.2}, "range_in_decades": 5.0, "H's_rate_over_D's": 2.7}, "400 °C": {"prefactor_THz": 1300.0, "log10_of_the_rate_per_second": {"HSE06": 1.4, "DD-PBE0": 0.1, "HISS": -2.4, "HSE06, relaxed": 1.5}, "range_in_decades": 3.9, "H's_rate_over_D's": 2.0}}, "notes": ["At the saddle, in r²SCAN, the highest filled level lies over the conduction edge or within 0.3 eV of it, so in a larger cell the band may take its electrons.", "Its prefactor is unusually large, as the modes are much softer at the saddle. The harmonic rate may be too high."]}]}], "note_on_the_runs": "A run of rough relaxations has up to four, with the time of all and the steps of the longest.", "run_times": ["rough r²SCAN relaxations of a search, in our DFT code, 23 runs (163 atoms): 91 to 1,025 s each on 4 vCPUs (AMD EPYC, Intel Xeon).", "rough r²SCAN bands, with their saddles and descents, in our DFT code, 59 runs (163 atoms): 221 to 7,738 s each on 4 vCPUs (AMD EPYC, Intel Xeon).", "rough r²SCAN bands, with their saddles and descents, in our DFT code, 32 runs (163 atoms): 98 to 1,695 s each on 8 vCPUs (AMD EPYC, Intel Xeon).", "r²SCAN saddle search and single point, in our DFT code, 6 runs (163 atoms): 196 to 846 s each on 8 vCPUs (AMD EPYC, Intel Xeon).", "single points in HSE06, DD-PBE0, HISS, with the search for lower states, in our DFT code, 8 runs (163 atoms): 36 to 74 s each on one H100.", "HSE06 saddle search and single point, in our DFT code, 4 runs (163 atoms): 24 to 44 s each on one H100.", "r²SCAN relaxation and single point, in our DFT code, 5 runs (163 atoms): 145 to 401 s each on 8 vCPUs (AMD EPYC, Intel Xeon).", "HSE06 relaxation and single point, in our DFT code, 5 runs (163 atoms): 21 to 30 s each on one H100.", "the whole cell's rough r²SCAN force constants, by finite differences, in our DFT code, 9 runs (163 atoms): 162 to 207 s each on one H100.", "single points in HSE06, DD-PBE0, HISS, with the search for lower states, in our DFT code, 2 runs (163 atoms): 596 to 6,460 s each on 16 vCPUs (AMD EPYC, Intel Xeon).", "HSE06 saddle search and single point, in our DFT code (163 atoms): 691 s on 16 vCPUs (AMD EPYC).", "single points in r²SCAN, HSE06, DD-PBE0, HISS, with the search for lower states, in our DFT code, 5 runs (163 atoms): 47 to 67 s each on one H100."]}